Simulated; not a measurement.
{"material": "amorphous Ge₂₆Te₇₄", "nominal_atomic_percent": {"Ge": 26.0, "Te": 74.0}, "how_its_cells_were_made": "A learned potential (a NEP) cooled 6 melts of about 100 atoms (starting temperature 1200 K) at 0.7 K/ps, under 0.3 GPa, and another, PET-MAD, annealed them. VASP, in r²SCAN+rVV10 without spin, then relaxed each glass's atoms and volume at 0 K. The melts were cooled under a load, which was chosen to bring six trial glasses near their measured densities. So fast a quench leaves more disorder than a real glass has, and the composition may really crystallise or unmix.", "cells": 6, "density": {"method": "The volume that VASP's r²SCAN+rVV10 gave after the learned potential's quench.", "known_error": "It was about 4% under the measured density in 32 chalcogenide glasses and films.", "g_per_cm3": 5.41}, "thermal_conductivity": {"method": "Calculated by the harmonic theory of Allen and Feldman, in r²SCAN+rVV10 without spin, by our plane-wave PAW DFT code. That relaxed each cell's atoms again at its volume, to 0.003 eV/Å, and found its force constants by perturbation theory, at 300 eV and Γ. They were interpolated to 4×4×4 wavevectors, with the long-ranged forces of the Born charges. Those forces are left out in cells 1, 2, 3, 4 and 6, and the levels there are smeared by 0.05 eV. A mode's diffusivity sums its couplings to the others by the heat flux, and we gave that sum's delta function a Gaussian's standard deviation of 0.27 to 0.28 meV, which is four spacings of the lower half of the modes. The modes have Bose–Einstein statistics, and the structure is frozen at every temperature. Anharmonicity, the long free paths of sound waves, any electrons' heat and a film's interfaces are left out.", "known_error": "It usually reads low, and it failed its check on changes. For about 35 chalcogenide glasses and films at room temperature, it gave a median of about 0.75 of the measured value, and 0.6 to 1.15 for eight in ten. Most bulk selenides read about 0.7, as did Ge₂Sb₂Te₅, the best-measured film, while one laboratory's films and two Te-rich glasses mostly read high. It followed the changes among bulk Ge–Ga–Se glasses, but among like tellurides it did worse than assuming none. Other temperatures are unchecked, and many such glasses soften or crystallise below 600 K.", "numerical_tests": "In tests on about ten chalcogenide cells, another k-point moved the value at 300 K by up to 4%, and the recommended 500 eV by about 1% at most. Leaving out the Born charges' forces lowered it by 2 to 6%. VASP's force constants, with our own sum, gave 7% more in one cell. Twice the atoms moved GeSe₂'s by −1 ± 3%.", "cautions": ["Some of these results are doubtful; see the notes after them."], "at_300_k_w_per_m_k": 0.128, "its_standard_error_over_the_cells": 0.003, "by_cell_at_300_k_w_per_m_k": {"1": 0.121, "2": 0.117, "3": 0.137, "4": 0.128, "5": 0.13, "6": 0.136}, "thermal_diffusivity_at_300_k_mm2_per_s": 0.111, "by_temperature_w_per_m_k": {"100 K": 0.122, "150 K": 0.126, "200 K": 0.127, "250 K": 0.128, "300 K": 0.128, "400 K": 0.129, "500 K": 0.129, "600 K": 0.129}, "notes_on_the_results": {"cautions": ["In cells 2 and 3, some interpolated modes away from Γ are imaginary, and are left out.", "Cell 6: Its response to a field was very uneven, or off by over 10% by the program's estimate, so it was run again without the field."]}}, "minimum_thermal_conductivity": {"method": "Cahill and Pohl's formula, for comparison, with the speeds of sound from Voigt's averages of VASP's r²SCAN+rVV10 elastic constants. For those a learned potential proposed how the ions follow a strain.", "known_error": "It reads high. For about 35 chalcogenides, the value at 300 K was a median 1.3 times the measured one, and 1.1 to 2.1 for eight in ten. Such cells' Young's moduli average about 14% under the measured ones, so the speeds are probably a little low.", "longitudinal_and_transverse_speeds_km_per_s": [2.21, 1.2], "at_300_k_w_per_m_k": 0.24, "at_high_temperature_w_per_m_k": 0.24}, "thermodynamics": {"method": "Our harmonic sums over the same r²SCAN+rVV10 modes of our DFT code, at constant volume.", "known_error": "They weren't checked against measurements. They leave out anharmonicity, expansion, the glass transition and the configurational entropy.", "heat_capacity_j_per_g_k": {"100 K": 0.177, "150 K": 0.198, "200 K": 0.207, "250 K": 0.211, "300 K": 0.214, "400 K": 0.217, "500 K": 0.218, "600 K": 0.218}, "vibrational_entropy_at_300_k_j_per_k_and_mole_of_atoms": 48.2, "zero_point_energy_mev_per_atom": 19.5}, "vibrations": {"method": "Our sums over the same harmonic r²SCAN+rVV10 modes and Allen–Feldman diffusivities of our DFT code, with the cells pooled. A participation ratio is 1 where all atoms share a mode's energy equally.", "known_error": "They weren't checked against measurements. In four cells of various glasses, VASP's wavenumbers agreed within about 5 cm⁻¹ (root mean square). So small a cell describes the lowest band poorly, and overstates a localised mode's participation ratio.", "columns": ["per cent of the modes", "their mean diffusivity in mm²/s", "per cent of the conductivity at 300 K", "their mean participation ratio at Γ", "per cent of the infrared intensity at Γ, by the Born charges of cell 5"], "by_wavenumber_per_cm": {"0 to 20": [3.7, 0.461, 15.6, 0.35, 1.1], "20 to 40": [12.2, 0.252, 28.4, 0.46, 4.9], "40 to 60": [15.9, 0.174, 25.5, 0.46, 8.9], "60 to 80": [16.4, 0.121, 18.2, 0.44, 13.2], "80 to 100": [9.9, 0.068, 6.1, 0.29, 8.0], "100 to 120": [5.1, 0.031, 1.4, 0.14, 10.6], "120 to 140": [6.8, 0.025, 1.6, 0.15, 7.7], "140 to 160": [5.4, 0.018, 0.9, 0.1, 8.1], "160 to 180": [6.2, 0.012, 0.7, 0.08, 6.8], "180 to 200": [5.1, 0.01, 0.5, 0.08, 7.2], "200 to 220": [6.6, 0.012, 0.7, 0.08, 12.7], "220 to 240": [5.8, 0.009, 0.5, 0.06, 9.6], "240 to 260": [0.8, 0.004, 0.0, 0.04, 1.0], "260 to 280": [0.1, 0.0, 0.0, 0.02, 0.3]}}, "run_times": ["r²SCAN+rVV10 relaxation, perturbation theory and Allen–Feldman sums in our DFT code, 5 runs (100 atoms): 3,078 to 3,408 s each on 16 vCPUs (AMD EPYC).", "r²SCAN+rVV10 relaxation, perturbation theory with a field and Allen–Feldman sums in our DFT code, 2 runs (100 atoms): 3,171 to 3,620 s each on 16 vCPUs (AMD EPYC)."]}